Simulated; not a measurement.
{"formula": "AgTe", "space_group": "Pnma", "property": "relaxed structure and ground state", "method": {"name": "r²SCAN+D3", "program": "dft", "in_general": "The crystal is relaxed with density functional theory in a plane-wave PAW code, using r²SCAN+D3, with spin. That is r²SCAN, a meta-GGA functional, with the D3(BJ) correction for dispersion forces. DFT starts from a learned potential's guess (PET-MAD or PET-OMat) where that lies near the starting structure, and from the starting structure too where the guess goes far. A few collinear magnetic orders are tried wherever a moment survives, and the relaxation keeps the starting symmetry unless such an order lowers it. All this is at 0 K, for perfectly ordered crystals, without zero-point energy, spin–orbit coupling or a Hubbard U. D3 adds an attraction between pairs of atoms, whose strength goes by their elements and their numbers of neighbours. It is used with Becke–Johnson damping and without its three-body term. D4 has one, but its pair terms differ too, since they depend on charges and have other fitted numbers. In the binding between layers, chains or molecules, that difference outweighed the triples in about half of 38 crystals that we compared. For some elements the pairs' strength can change abruptly with the number of neighbours, which put steps of up to 75 meV per atom in the energies of their measured crystals as we scaled the cells. Such steps turned up with Cr, Mn, Fe, Co, Ni, Ge, Mo, Tc, Ru, Pd, In, Sn, W, Re, Tl and Pb, though seldom with some of them.", "caveats": ["Spin–orbit coupling, which is left out, may narrow or close this gap. In our tests on 257 tellurides, pooled over methods from PBE and r²SCAN to hybrids and G₀W₀, it took 0.2 eV off the gap in the median, and up to 0.6."]}, "values": {"volume_Å3_per_atom": 25.8, "density_g_per_cm3": 7.58, "formation_energy_eV_per_atom": -0.052, "band_gap_eV": 0.55, "least_direct_gap_eV": 0.58, "magnetic_order": "none"}, "structure": {"cell": {"a": 19.878, "b": 8.932, "c": 4.651}, "sites": [["Ag", "4c", 0.0577, 0.25, 0.2062], ["Ag", "4c", 0.3457, 0.25, 0.2172], ["Ag", "8d", 0.0691, 0.0053, 0.6092], ["Te", "4c", 0.2403, 0.25, 0.8126], ["Te", "4c", 0.4743, 0.25, 0.8022], ["Te", "8d", 0.1588, 0.0228, 0.0704]], "relaxed_in": "r²SCAN+D3", "starting_structure": "a measured one from the Crystallography Open Database", "before_relaxation": {"space_group": "Pnma", "cell": {"a": 20.1, "b": 8.882, "c": 4.614}, "sites": [["Ag", "4c", 0.0513, 0.25, 0.1669], ["Ag", "4c", 0.3442, 0.25, 0.2433], ["Ag", "8d", 0.0656, 0.0201, 0.6499], ["Te", "4c", 0.2368, 0.25, 0.851], ["Te", "4c", 0.4664, 0.25, 0.8417], ["Te", "8d", 0.1578, 0.0228, 0.0999]]}}, "measured": ["Measured at an unlisted temperature: a = 20.100 Å, b = 8.882 Å and c = 4.614 Å (Bindi et al., American Mineralogist 89, 1043, 2004; COD 9003495). The relaxed volume is 0.2% larger. In the measured cell, the relaxed fractional coordinates put every atom within 0.25 Å of its measured place. One Ag atom's 2 nearest Ag in the measured crystal lie at a mean of 3.04 Å, and in the relaxed one the same atoms lie at a mean of 2.88 Å. Either the calculation or the measurement may be at fault, since published coordinates are often much less sure than the cell."], "notes_on_the_results": {"notes": ["Relaxed AgTe: space group Pnma, 32 atoms in the primitive cell, 25.80 Å³ per atom, 7.58 g/cm³", "Neighbours: Ag1 has 4 Te (1 at 2.82, 1 at 2.89 and 2 at 2.93 Å) and 6 Ag (2 at 2.89, 2 at 3.51 and 2 at 3.54 Å). Ag2 has 5 Te at 2.82 to 3.47 Å and 2 Ag at 2.88 Å [1 more Te at 3.73 Å]. Ag3 has 4 Te at 2.79 to 3.08 Å and 5 Ag (3 at 2.88 to 2.93 and 2 at 3.51 to 3.54 Å). Te1 has 2 Ag at 2.82 and 3.47 Å and 4 Te (2 at 2.86 and 2 at 3.35 Å). Te2 has 7 Ag at 2.82 to 3.20 Å. Te3 has 4 Ag at 2.79 to 3.08 Å and 2 Te at 2.86 and 3.35 Å.", "Formation energy: −0.052 eV per atom, from fcc Ag (space group Fm-3m) and trigonal Te (space group P3_121).", "Magnetism: no moments survive from a start with parallel spins.", "Band gap (r²SCAN+D3): 0.55 eV, indirect, from a point near k = (0, 0, 0.11) to Γ. At their nearest, the two edges' k-points lie 0.15 Å⁻¹ apart. The least direct gap is 0.58 eV, at Γ. Spin–orbit coupling, which is left out, may narrow or close this gap. In our tests on 257 tellurides, pooled over methods from PBE and r²SCAN to hybrids and G₀W₀, it took 0.2 eV off the gap in the median, and up to 0.6. Here k is in the reciprocal axes of the conventional cell."]}, "run_times": {"this_calculation": ["The learned potential PET-MAD, first guess at the structure, which DFT may not use (32 atoms): 17 s on 4 vCPUs (Intel Xeon).", "r²SCAN+D3 single point (32 atoms, 12 k-points, spin-polarised): 93 s on 4 vCPUs (Intel Xeon).", "r²SCAN+D3 single point, 2 runs (32 atoms): 40 s (64 k-points) and 61 s (48 k-points) on 16 vCPUs (Intel Xeon).", "r²SCAN+D3 relaxation (32 atoms, 24 k-points, 11 steps): 69 s on 16 vCPUs (AMD EPYC).", "r²SCAN+D3 single point with band energies, 2 runs (32 atoms, 30 k-points): 39 s (bands at 12 k-points) and 60 s (bands at 52 k-points) on 16 vCPUs (Intel Xeon).", "s-dftd3, D3 dispersion energies at several volumes (32 atoms): 1 s on 4 vCPUs (Intel Xeon).", "Together these used 79 vCPU-minutes."]}}